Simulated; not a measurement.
{"formula": "La3O2N", "space_group": "Pnma", "property": "relaxed structure and formation energy", "method": {"name": "r²SCAN", "program": "dft", "known_error": "On oxides and halides in our tests, it missed measured formation enthalpies by 0.07 eV per atom and volumes by 1% on average. Its competing phases and elements may have used any of our builds. Put on one zero, their energies agreed within 0.13 meV per atom in nine of ten, but about one magnetic run in fifty ended in another state."}, "notes": ["A learned potential took the relaxation's first steps, and DFT finished it. No distortion of lower symmetry was looked for, except any that an order of spins or orbitals brings, so the crystal may be unstable against one.", "The hull is built from a list of measured and predicted phases of these elements, in the same method. Most of those were relaxed by a learned potential and then loosely by DFT, which in a few left the potential's cell as it was.", "The states at the Fermi level are averaged over about 0.1 eV.", "A label such as La1 counts that element's sites, in the structure's order.", "The formation energy is relative to double hcp La, O₂ molecules and N₂ molecules."], "values": {"formation_energy_eV_per_atom": -2.6, "energy_above_hull_meV_per_atom": 13, "cohesive_energy_eV_per_atom": 6.31, "band_gap_eV": 0.0, "states_at_fermi_level_per_eV_per_atom": 0.34, "unenhanced_sommerfeld_coefficient_mJ_per_K2_per_mol_of_atoms": 0.79, "density_g_per_cm3": 7.3, "volume_Å3_per_atom": 17.54, "magnetic_order": "none", "dimensions_of_bonding": 3, "is_polar": false, "nearest_neighbours_Å": {"La–N": 2.53, "La–O": 2.57}, "neighbours": {"La1": "3 O (1 at 2.57, 1 at 2.60 and 1 at 2.64 Å) and 3 N (1 at 2.58 and 2 at 2.60 Å) [LaO₃N₃ octahedron]", "La2": "4 O (1 at 2.59 and 3 at 2.60 Å) and 2 N at 2.61 and 2.63 Å [LaO₄N₂ octahedron]", "La3": "1 N at 2.53 Å and 5 O at 2.57 to 2.65 Å [LaNO₅ octahedron]", "O1": "6 La at 2.57 to 2.65 Å", "O2": "6 La (2 at 2.59 and 4 at 2.60 Å)", "N": "6 La at 2.53 to 2.63 Å"}, "shortest_distances_of_other_pairs_Å": {"La–La": 3.64}, "lowest_mixture_of_other_formulas": [{"formula": "La8O5N3", "space_group": "R-3m", "share_of_atoms": 0.8, "formation_energy_eV_per_atom": -2.553, "structure_is_by_analogy": true}, {"formula": "La6O5N", "space_group": "C2/m", "share_of_atoms": 0.2, "formation_energy_eV_per_atom": -2.839, "structure_is_by_analogy": true}], "energy_above_that_mixture_meV_per_atom": 10}, "structure": {"cell": {"a": 7.342, "b": 5.203, "c": 11.019}, "sites": [["La", "4c", 0.1236, 0.25, 0.0819], ["La", "4c", 0.1243, 0.25, 0.7504], ["La", "4c", 0.1276, 0.25, 0.4188], ["O", "4c", 0.3749, 0.25, 0.2535], ["O", "4c", 0.3757, 0.25, 0.9162], ["N", "4c", 0.3714, 0.25, 0.5807]], "relaxed_in": "r²SCAN", "before_relaxation": {"source": "a calculated one from the Alexandria database", "space_group": "Pnma", "cell": {"a": 7.357, "b": 5.198, "c": 11.06}, "sites": [["La", "4c", 0.1232, 0.25, 0.0818], ["La", "4c", 0.1243, 0.25, 0.7504], ["La", "4c", 0.1283, 0.25, 0.4189], ["O", "4c", 0.3749, 0.25, 0.2535], ["O", "4c", 0.376, 0.25, 0.9161], ["N", "4c", 0.371, 0.25, 0.581]]}}, "notes_on_the_results": {"notes": ["Through its 3 O and 3 N, La1 shares edges with 12 La, and corners with 6 La (La–N/O–La 178 to 179°). Through its 4 O and 2 N, La2 shares edges with 12 La, and corners with 6 La (La–N/O–La 178 to 180°). Through its 5 O and 1 N, La3 shares edges with 12 La, and corners with 6 La (La–N/O–La 178 to 180°).", "The crystal lies 13 meV per atom above another structure of this formula, one built by analogy with a form of Ce₃O₂N, in space group Fddd. That structure has a formation energy of −2.613 eV per atom and 17.5 Å³ per atom, and is listed with 24 atoms in its primitive cell. On its own mesh of k-points, that structure's gap is zero in r²SCAN.", "The relaxed crystal is itself among the listed phases, one from Alexandria.", "No lower state came from starting with parallel spins."]}, "run_times": {"relaxation_and_ground_state": ["The learned potential PET-MAD, first guess at the structure, which DFT may not use (24 atoms): 13 s on 4 vCPUs (Intel Xeon).", "r²SCAN single point, 2 runs (24 atoms): 27 s (80 k-points, light settings) and 35 s (24 k-points, spin-polarised) on 4 vCPUs (Intel Xeon).", "r²SCAN single point, 3 runs (24 atoms): from 19 s (80 k-points, spin-polarised, light settings) to 23 s (210 k-points) on 16 vCPUs (Intel Xeon), summing to 64 s.", "r²SCAN relaxation, 2 runs (24 atoms, 4 steps): 19 s (108 k-points) and 34 s (210 k-points) on 16 vCPUs (Intel Xeon).", "r²SCAN single point with band energies (24 atoms, 108 k-points, bands at 127 k-points): 43 s on 16 vCPUs (Intel Xeon).", "Together these used 48 vCPU-minutes."]}}